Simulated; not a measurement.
{"property": "hyperfine couplings of a paramagnetic defect, as ESR and ENDOR would see them", "host": "α-Al₂O₃", "formula": "Al2O3", "defect": "Ag on a site of Al", "symbol": "Ag_Al", "charge": 1, "spin_S": "1/2", "method": "Every coupling is calculated by DFT, and not measured, in the plane-wave PAW program VASP 6.6.1 (a patched build), with the tensors as in Szász, Hornos, Marsman and Gali (Phys. Rev. B 88, 075202). Each is under its method's name: the screened hybrid HSE06; DD-PBE0, an unscreened hybrid with a share of 1/ε∞ = 0.322 of exact exchange (with ε∞ from r²SCAN in our DFT code); the meta-GGA r²SCAN; or the GGA PBEsol. With less exact exchange a trapped carrier tends to spread further. The cell has 190 sites, on r²SCAN's lattice from our DFT code, with the Γ point alone, a cutoff of 400 eV and the PAW files Ag_sv_GW, Al_GW and O. The starting structure and the spin came from an earlier search over sites, shapes and spins, in r²SCAN and HSE06 in our DFT code. HSE06 relaxed it at that spin, aiming at forces under 0.05 eV/Å. Each method was then made self-consistent at that one structure and spin, from HSE06's orbitals. The contact term includes VASP's perturbative term for the core's polarisation at Ag and O, which VASP finds with a GGA's potential in every method. It leaves out the frozen core's polarisation at Al. The calculation is scalar-relativistic, with no spin–orbit coupling, and so has no g shift and no orbital term. It has no vibrations either. Nuclear spins, moments and abundances are from EasySpin's table, after Stone (IAEA INDC(NDS)-0658 and 0650).", "lab_check": "For transition-metal guests' own nuclei, the method missed its check against 28 measured couplings: HSE06's median error in a coupling's size was 39%, with 8 within 30%. DD-PBE0's was 39%, r²SCAN's 51% and PBEsol's 48%. Even the 16 d³ and d⁵ ions of V to Fe, which have little orbital moment, were all too small in size in HSE06, by 30 to 57%. The 5 d⁷ and d⁸ ions of Co, Ni and Cu, whose orbital term is left out, were all too large, by 15 to 216%. For nuclei other than transition-metal guests' own, the method passed its check against 73 measured couplings of 45 centres: HSE06's median error in a coupling's size was 7%, with 65 within 30%. DD-PBE0's was 7%, r²SCAN's 10% and PBEsol's 19%. HSE06's median error in 16 measured quadrupole couplings' sizes was 8%, and 58 of 71 centres had the point group of their source's model. Signs weren't checked, and many of the measured values were read from abstracts or from others' tables. Another 8 measured centres have no finished calculation.", "known_error": "In tests in HSE06 on a few centres, the largest coupling of the atom with the most spin changed by up to 7% in a cell twice as large (5 centres, in SiC, AlN, Si₃N₄ and HfO₂), by up to 3% with a higher cutoff and finer grids (9 centres), and by under 1% when relaxed further (10). In the first two of those tests, weaker couplings changed by up to 11% and 6%. All of those were at the Γ point. For five more centres in smaller cells of InGaZnO₄, In₂O₃ and ZnO, three of them at a mean-value point, the higher cutoff and finer grids changed none by over 4%. In narrower gaps the spin reaches further, and the errors are larger: for Se⁺ in Si, in PBEsol, 512 sites on a mesh changed the nearest Si's coupling by about 20%, and a weaker one by over a factor of two. Each PAW file was tested on a few small radicals or free ions, against all-electron X2C in PySCF in the same functional, with the coupling's operator by our own code. Each isotope below has VASP's error in a for the worst test with s-like spin, and for the worst with pure p or d spin, whose a comes from polarisation alone, where there was such a test. Those errors are percentages of the all-electron HSE06 value, and a positive one lies on the side away from zero. With p or d spin, much of r²SCAN's and PBEsol's difference from HSE06 in a is this error in the core's treatment, so b and the atoms' spins compare the functionals more fairly. The field gradients weren't tested in that way. Quadrupole couplings of B, Zn, Ga, Ge and In may be somewhat off. Searching 47 defects again, with three times the random moves, found a state that was over 0.1 eV lower at 5 of their 154 stable charges (3%), all in oxides.", "definitions": "Couplings are for H = S·A·I, with the state's whole spin S, and include the sign of the isotope's magnetic moment. The isotropic part a is the contact term. The axial part b is half of the dipolar principal value of largest size, so an axial tensor has a + 2b along its axis and a − b across it. At g = 2, 28.0 MHz splits a line by 1 mT. Vzz is the electric field gradient's principal value of largest size, and η is |Vxx − Vyy|/|Vzz|. In the methods other than HSE06, b and Vzz are from the principal values whose axes lie nearest to HSE06's. An atom's spin is the net spin, in electrons, of all the space that is nearer to it than to any other atom, so a vacancy's is shared among its neighbours. The parts by angular momentum are those within its PAW sphere, which misses much of a diffuse orbital and can take in some of a neighbour's. Places are in Å from the defect's middle. They and the axes are in the Cartesian frame of the primitive cell below. A small v is a vacancy.", "notes": ["Spin lies in the d shell of Ag. Except in high-spin d⁵ and octahedral d³, the missing orbital term can change its couplings by up to a factor of three, or even their sign.", "The quadrupole coupling of Al may be somewhat too small, through its PAW file."], "structure_in_HSE06": {"in_words": "One Ag lies on a 6-fold site of Al, with 6 O at 1.96 to 2.12 Å.", "atoms_as_element_x_y_z_spin": ["Ag 0.00 0.00 0.00 0.34", "O 1.75 -0.10 0.89 0.02", "O -0.79 1.58 0.89 0.04", "O -1.50 -0.04 -1.33 0.04", "O 0.79 -1.27 -1.34 0.04", "O -1.03 -1.54 0.92 0.22", "O 0.73 1.38 -1.44 0.24"]}, "spin_on_all_atoms_by_element": {"HSE06": {"Ag": 0.34, "Al": -0.01, "O": 0.67}, "DD-PBE0": {"Ag": 0.34, "Al": -0.01, "O": 0.66}, "r²SCAN": {"Ag": 0.34, "Al": 0.0, "O": 0.66}, "PBEsol": {"Ag": 0.32, "Al": 0.0, "O": 0.67}}, "isotopes": {"¹⁰⁷Ag": {"I": "1/2", "γ/2π_MHz/T": -1.731, "natural_abundance_percent": 51.839, "tests_on_radicals": {"with pure d spin": {"all_electron_a_in_HSE06_MHz": 108, "VASP's_error_percent": {"HSE06": 2}}, "with s-like spin": {"all_electron_a_in_HSE06_MHz": -1759, "VASP's_error_percent": {"HSE06": 1, "r²SCAN": 1, "PBEsol": 0}}, "VASP's_error_in_b_in_HSE06_percent": 1}}, "¹⁷O": {"I": "5/2", "γ/2π_MHz/T": -5.774, "Q_barn": -0.0256, "natural_abundance_percent": 0.038, "tests_on_radicals": {"with s-like spin": {"all_electron_a_in_HSE06_MHz": -275, "VASP's_error_percent": {"HSE06": 3, "r²SCAN": 15, "PBEsol": 6}}, "with pure p spin": {"all_electron_a_in_HSE06_MHz": -58.8, "VASP's_error_percent": {"HSE06": 5, "r²SCAN": 69, "PBEsol": 19}}, "VASP's_error_in_b_in_HSE06_percent": 2}}, "²⁷Al": {"I": "5/2", "γ/2π_MHz/T": 11.103, "Q_barn": 0.1466, "natural_abundance_percent": 100.0, "tests_on_radicals": {"with s-like spin": {"all_electron_a_in_HSE06_MHz": 640, "VASP's_error_percent": {"HSE06": -1, "r²SCAN": -5, "PBEsol": 0}}, "with pure p spin": {"all_electron_a_in_HSE06_MHz": -118, "VASP's_error_percent": {"HSE06": 4, "r²SCAN": 11, "PBEsol": -4}}, "VASP's_error_in_b_in_HSE06_percent": 0}}}, "about_the_shells": "No symmetry was imposed on the runs. The approximate point group has those of the crystal's operations that keep the nearby atoms within 0.07 Å (0.2 Å in a flexible network, if its bonds match), and the main spins and their couplings within 15%, in HSE06 or on a mesh if one was run. Spins and tensors are averaged over it, since the supercell and its k-point often have less symmetry than the defect. Where they split like nuclei by more than that, the group found is too low. A shell is the nuclei of one element that lie about as far from the defect's middle and whose principal values match within about 5% of the largest, by symmetry or by chance. Its values are their mean, and its place, neighbours and axis are those of one of them. Only the defect's own atoms, those with the most spin and the most strongly coupled are given, and none that lies nearly as close to the defect's image in the next cell. The values are for one frozen structure, whose spin can be gathered on fewer atoms than ESR finds. A real centre that hops or tunnels between like distortions shows their average, and one on another of the host's sites may differ.", "approximate_point_group": "C1", "shells": [{"nucleus": "¹⁰⁷Ag", "count": 1, "role": "the defect's own and the one with the most spin in HSE06", "place_Å": "0.00 0.00 0.00", "neighbours": "6 O at 1.96 to 2.12 Å", "spin_on_each_atom": {"HSE06": 0.338, "DD-PBE0": 0.342, "r²SCAN": 0.342, "PBEsol": 0.324}, "spin_in_its_sphere_in_HSE06": {"s": -0.005, "p": -0.007, "d": 0.358}, "isotropic_a_MHz": {"HSE06": 86.4, "DD-PBE0": 98.1, "r²SCAN": 72.1, "PBEsol": 42.0}, "core's_part_of_a_in_HSE06_MHz": 15.9, "axial_b_MHz": {"HSE06": -25.0, "DD-PBE0": -25.6, "r²SCAN": -23.2, "PBEsol": -23.4}, "principal_values_in_HSE06_MHz": [116, 107, 36.4], "axis_of_b_in_HSE06": "0.44 0.69 -0.57"}, {"nucleus": "¹⁷O", "count": 1, "place_Å": "-1.03 -1.54 0.92", "from_the_nearest_atom_with_the_most_spin_Å": 2.07, "neighbours": "3 Al at 1.83 to 1.94 Å and 1 Ag at 2.07 Å", "spin_on_each_atom": {"HSE06": 0.224, "DD-PBE0": 0.226, "r²SCAN": 0.221, "PBEsol": 0.212}, "spin_in_its_sphere_in_HSE06": {"s": 0.009, "p": 0.199}, "isotropic_a_MHz": {"HSE06": -61.2, "DD-PBE0": -65.8, "r²SCAN": -68.4, "PBEsol": -47.0}, "core's_part_of_a_in_HSE06_MHz": 32.5, "axial_b_MHz": {"HSE06": -39.3, "DD-PBE0": -40.0, "r²SCAN": -38.3, "PBEsol": -35.4}, "principal_values_in_HSE06_MHz": [-140, -22.0, -21.8], "axis_of_b_in_HSE06": "0.56 0.80 -0.23", "quadrupole_coupling_eQVzz/h_MHz": {"HSE06": -4.17, "DD-PBE0": -4.25, "r²SCAN": -3.89, "PBEsol": -3.79}, "η_in_HSE06": 0.72}, {"nucleus": "¹⁷O", "count": 1, "place_Å": "0.73 1.38 -1.44", "from_the_nearest_atom_with_the_most_spin_Å": 2.12, "neighbours": "3 Al at 1.85 to 1.99 Å and 1 Ag at 2.12 Å", "spin_on_each_atom": {"HSE06": 0.238, "DD-PBE0": 0.241, "r²SCAN": 0.231, "PBEsol": 0.225}, "spin_in_its_sphere_in_HSE06": {"s": 0.008, "p": 0.211}, "isotropic_a_MHz": {"HSE06": -55.6, "DD-PBE0": -60.0, "r²SCAN": -63.4, "PBEsol": -42.5}, "core's_part_of_a_in_HSE06_MHz": 34.8, "axial_b_MHz": {"HSE06": -41.6, "DD-PBE0": -42.4, "r²SCAN": -39.9, "PBEsol": -37.4}, "principal_values_in_HSE06_MHz": [-139, -14.1, -13.9], "axis_of_b_in_HSE06": "-0.16 -0.65 0.75", "quadrupole_coupling_eQVzz/h_MHz": {"HSE06": -3.2, "DD-PBE0": -3.3, "r²SCAN": -2.87, "PBEsol": -2.8}, "η_in_HSE06": 0.95}, {"nucleus": "¹⁷O", "count": 2, "place_Å": "-0.79 1.58 0.89", "from_the_nearest_atom_with_the_most_spin_Å": 1.97, "neighbours": "3 Al at 1.87 to 1.99 Å and 1 Ag at 1.97 Å", "spin_on_each_atom": {"HSE06": 0.044, "DD-PBE0": 0.045, "r²SCAN": 0.043, "PBEsol": 0.044}, "spin_in_its_sphere_in_HSE06": {"s": 0.002, "p": 0.04}, "isotropic_a_MHz": {"HSE06": -15.2, "DD-PBE0": -15.6, "r²SCAN": -18.4, "PBEsol": -14.0}, "core's_part_of_a_in_HSE06_MHz": 6.59, "axial_b_MHz": {"HSE06": -8.63, "DD-PBE0": -8.8, "r²SCAN": -8.3, "PBEsol": -7.96}, "principal_values_in_HSE06_MHz": [-32.4, -6.58, -6.49], "axis_of_b_in_HSE06": "-0.36 0.88 0.30", "quadrupole_coupling_eQVzz/h_MHz": {"HSE06": -6.99, "DD-PBE0": -7.12, "r²SCAN": -6.6, "PBEsol": -6.39}, "η_in_HSE06": 0.45}, {"nucleus": "¹⁷O", "count": 1, "place_Å": "-1.50 -0.04 -1.33", "from_the_nearest_atom_with_the_most_spin_Å": 2.0, "neighbours": "3 Al at 1.91 to 2.06 Å and 1 Ag at 2.00 Å", "spin_on_each_atom": {"HSE06": 0.035, "DD-PBE0": 0.036, "r²SCAN": 0.031, "PBEsol": 0.032}, "spin_in_its_sphere_in_HSE06": {"s": 0.002, "p": 0.032}, "isotropic_a_MHz": {"HSE06": -12.6, "DD-PBE0": -13.1, "r²SCAN": -14.4, "PBEsol": -11.1}, "core's_part_of_a_in_HSE06_MHz": 5.27, "axial_b_MHz": {"HSE06": -7.0, "DD-PBE0": -7.33, "r²SCAN": -6.22, "PBEsol": -6.02}, "principal_values_in_HSE06_MHz": [-26.6, -5.59, -5.53], "axis_of_b_in_HSE06": "0.66 0.12 0.74", "quadrupole_coupling_eQVzz/h_MHz": {"HSE06": -6.99, "DD-PBE0": -7.13, "r²SCAN": -6.58, "PBEsol": -6.36}, "η_in_HSE06": 0.49}, {"nucleus": "¹⁷O", "count": 1, "place_Å": "1.75 -0.10 0.89", "from_the_nearest_atom_with_the_most_spin_Å": 1.96, "neighbours": "3 Al at 1.86 to 1.99 Å and 1 Ag at 1.96 Å", "spin_on_each_atom": {"HSE06": 0.022, "DD-PBE0": 0.02, "r²SCAN": 0.023, "PBEsol": 0.026}, "spin_in_its_sphere_in_HSE06": {"s": 0.001, "p": 0.02}, "isotropic_a_MHz": {"HSE06": -9.8, "DD-PBE0": -9.93, "r²SCAN": -11.8, "PBEsol": -8.92}, "core's_part_of_a_in_HSE06_MHz": 3.37, "axial_b_MHz": {"HSE06": -4.81, "DD-PBE0": -4.66, "r²SCAN": -4.87, "PBEsol": -4.97}, "principal_values_in_HSE06_MHz": [-19.4, -5.03, -4.94], "axis_of_b_in_HSE06": "0.96 0.01 0.27", "quadrupole_coupling_eQVzz/h_MHz": {"HSE06": -7.76, "DD-PBE0": -7.88, "r²SCAN": -7.41, "PBEsol": -7.14}, "η_in_HSE06": 0.41}, {"nucleus": "¹⁷O", "count": 1, "place_Å": "-3.16 -2.67 0.87", "from_the_nearest_atom_with_the_most_spin_Å": 4.22, "neighbours": "4 Al at 1.84 to 2.01 Å", "spin_on_each_atom": {"HSE06": 0.017, "DD-PBE0": 0.016, "r²SCAN": 0.021, "PBEsol": 0.023}, "spin_in_its_sphere_in_HSE06": {"s": 0.001, "p": 0.015}, "isotropic_a_MHz": {"HSE06": -5.82, "DD-PBE0": -5.79, "r²SCAN": -7.29, "PBEsol": -5.9}, "core's_part_of_a_in_HSE06_MHz": 2.47, "axial_b_MHz": {"HSE06": -3.18, "DD-PBE0": -2.97, "r²SCAN": -3.73, "PBEsol": -3.85}, "principal_values_in_HSE06_MHz": [-12.2, -2.68, -2.59], "axis_of_b_in_HSE06": "0.89 0.41 0.20", "quadrupole_coupling_eQVzz/h_MHz": {"HSE06": 2.17, "DD-PBE0": 2.18, "r²SCAN": 2.05, "PBEsol": 2.02}, "η_in_HSE06": 0.76}, {"nucleus": "²⁷Al", "count": 1, "place_Å": "0.00 2.81 -0.47", "from_the_nearest_atom_with_the_most_spin_Å": 2.85, "neighbours": "6 O at 1.82 to 1.99 Å", "spin_on_each_atom": {"HSE06": -0.003, "DD-PBE0": -0.003, "r²SCAN": -0.002, "PBEsol": -0.002}, "spin_in_its_sphere_in_HSE06": {"s": -0.001, "p": -0.001, "d": -0.001}, "isotropic_a_MHz": {"HSE06": -7.17, "DD-PBE0": -7.48, "r²SCAN": -7.27, "PBEsol": -6.54}, "axial_b_MHz": {"HSE06": 0.41, "DD-PBE0": 0.41, "r²SCAN": 0.41, "PBEsol": 0.41}, "principal_values_in_HSE06_MHz": [-7.94, -7.23, -6.34], "quadrupole_coupling_eQVzz/h_MHz": {"HSE06": -2.29, "DD-PBE0": -2.32, "r²SCAN": -2.15, "PBEsol": -2.16}, "η_in_HSE06": 0.36}], "agreement_between_methods": {"about": "Each is against HSE06. The overlap is 1 − Σ|s − s′|/Σ(|s| + |s′|) over all atoms, and is 1 where their spins are the same. The counts and the mean are over the shells above that have a principal value of 5 MHz or more in HSE06, and the mean is of the changes' sizes, in the principal value whose axis lies nearest to that of HSE06's largest.", "DD-PBE0": {"overlap_of_the_atoms'_spins": 0.99, "shells_with_the_same_sign_of_a": "8 of 8", "same_strongest_shell": true, "mean_change_in_the_largest_principal_value_percent": 4}, "r²SCAN": {"overlap_of_the_atoms'_spins": 0.98, "shells_with_the_same_sign_of_a": "8 of 8", "same_strongest_shell": true, "mean_change_in_the_largest_principal_value_percent": 8}, "PBEsol": {"overlap_of_the_atoms'_spins": 0.96, "shells_with_the_same_sign_of_a": "8 of 8", "same_strongest_shell": true, "mean_change_in_the_largest_principal_value_percent": 14}}, "host_crystal": {"space_group": "R-3c", "primitive_cell_Å": ["-4.7596 0.0000 0.0000", "2.3798 -4.1219 0.0000", "-2.3798 1.3740 4.3321"], "supercell_matrix": [[-2, -3, -1], [0, 2, -1], [3, 0, -1]], "nearest_image_Å": 12.7}, "run_times": ["a rough start in PBEsol or PBEsol+U, an HSE06 relaxation, and the couplings in HSE06 and then in the three other methods, in VASP (190 atoms): 5,317 s on 16 vCPUs (Intel Xeon)."]}